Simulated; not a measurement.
{"material": "Cu(001) on LiTaO₃(11−20) (lithium niobate structure)", "family": "metal films on oxides and halides", "design": {"metal": "Cu(001)", "substrate": "LiTaO3(11-20)"}, "interface": "Cu(001) on LiTaO₃(11−20) (lithium niobate structure)", "metal_structure": "fcc", "model": "A clean film on a clean face, at 0 K. It is strained to a common cell with at least six of its atoms to a layer, and never to a smaller one or a multiple of that, even where the two lattices match, so it usually meets the face at many different sites. The work of adhesion is the work to part them, or twice the metal's surface energy if that is less. The contact angle follows from it by the Young–Dupré equation.", "method": "r²SCAN+rVV10 with PAW, in the DFT code. The learned potential PET-MAD searched for the face's reconstruction and the film's placing, and DFT relaxed the lowest that it found, with the ceramic's lower half held and the film's outer layers rigid. There is no dipole correction. The search had left different reconstructions on the slab's top and its underside, and the film was laid on each. The first is the top's, and the second is the underside's, copied to the top. The work is counted from the more stable interface, which is the first, to the lower of the two bare slabs and of the two free films. The structures, the distances and the work before the sides relax are that interface's. The ceramic's surface energy is that of a slab with the lower of those two reconstructions on both sides, by r²SCAN+rVV10, with its own PAW datasets and a smooth cutoff centred on 540 eV. Each material's crystal, the ceramic's surface energy and the metal's were calculated once beforehand, and aren't among this design's timed runs. The crystals are from the DFT code, and a surface energy whose method isn't given above is from the DFT code.", "check_against_measurements": {"summary": "The work of adhesion was compared with published wetting, mostly read at second hand (Harding 1970, Ogino 1973, Li 1992, Gladkikh 2015, and others). Nearly all is of liquid drops, whose works were divided by 0.78, the median ratio of the liquids' measured tensions to the calculated surface energies. On 46 pairs, changes were 0.73 J/m² off, against 0.84 for predicting none, but changes of substrate alone were no better than predicting none, and Fe, Co and Ni on silica came out about 1 J/m² too low. So the least change is supported only for a change of metal. A single contact angle, fitted to all pairs, does better, at 0.60. Pairs that reacted in the laboratory were left out, though some are allowed here, such as Ti on MgO. The angle was not scored, and the height and the barrier are unchecked. Three pairs that were found later, on Y₂O₃ and BaTiO₃, were missed by 0.4 to 0.6 J/m², and leave those figures nearly as they are. Only 16 of the listed crystals were compared, so the rest are unchecked, as are films of Sb, Bi and compounds.", "properties": {"work of adhesion": {"bar": "missed, with an error in a change of 0.73 J/m² where at most 0.45 was allowed, and 73% of signs right where 80% were needed", "least_change_taken_as_resolved": "0.8 J/m²"}}, "failed": {"a work of adhesion's change between two substrates": "an error in a change of 0.68 J/m², against a bar of 0.45 and 0.60 for predicting no change"}}, "warnings": ["There is no Hubbard U, and no spin unless the metal is a magnet, so electrons that pass to the oxide's cations are poorly described."], "caution": "Some of these results are doubtful; see the notes after them.", "work_of_adhesion_J_per_m2": 0.84, "work_to_part_J_per_m2": 0.84, "work_to_part_before_sides_relax_J_per_m2": 1.45, "work_to_part_by_PET_MAD_J_per_m2": null, "given_back_as_sides_relax_J_per_m2": null, "contact_angle_degrees": 126, "metal_surface_energy_J_per_m2": 2.02, "ceramic_surface_energy_mean_of_both_faces_J_per_m2": 1.48, "first_layer_above_highest_ceramic_atom_angstrom": 1.67, "first_layer_to_nearest_ceramic_atom": {"Cu–O": {"least_angstrom": 1.98, "mean_angstrom": 2.41, "film_atoms": 13, "film_atoms_near_the_least": 7, "near_means_within_angstrom": 0.35}, "Cu–Li": {"least_angstrom": 2.77, "mean_angstrom": 3.23, "film_atoms": 13, "film_atoms_near_the_least": 7, "near_means_within_angstrom": 0.35}, "Cu–Ta": {"least_angstrom": 2.82, "mean_angstrom": 3.24, "film_atoms": 13, "film_atoms_near_the_least": 7, "near_means_within_angstrom": 0.35}}, "in_the_top_angstrom_of_a_cell_of_the_bare_face": "3 O, 2 Li and 1 Ta, for the reconstruction under the film", "area_angstrom2": 81.3, "film_principal_strains": [0.0191, -0.0321], "angle_as_laid_between_film_shortest_in_plane_bond_and_face_shortest_repeat_degrees": 27.5, "k_mesh": [5, 2, 1], "electron_barrier_with_HSE06_edges_eV": 1.21, "ceramic_HSE06_gap_on_its_mesh_eV": 5.5, "barrier_range_over_the_middle_atoms_eV": 0.69, "barrier_definition": "The bulk's HSE06 conduction edge, lined up on the electrostatic potential at the slab's middle atoms, less the slab's r²SCAN+rVV10 Fermi level. The range is the span of those atoms' line-ups. That span is between single sites of a thin, relaxed slab, and isn't the mean's error. In 173 test designs the innermost atoms alone moved the mean by at most about 0.25 eV.", "crystals": ["LiTaO₃ is indexed in R3c, with a = 5.116 Å, c = 13.763 Å, as DFT relaxed it. It started from the Crystallography Open Database's entry 2101846, which PET-MAD relaxed first."], "structure_relaxed_by_PET_MAD": {"cell_angstrom": [[0.481, 5.435, 0.0], [-14.959, 0.0, 0.0], [0.0, 0.0, 28.672]], "elements": ["O", "O", "O", "O", "O", "O", "Li", "Li", "Li", "Li", "Ta", "Ta", "Ta", "Ta", "O", "O", "O", "O", "O", "O", "O", "O", "O", "O", "O", "O", "Li", "Li", "Li", "Li", "Ta", "Ta", "Ta", "Ta", "O", "O", "O", "O", "O", "O", "O", "O", "O", "O", "O", "O", "Li", "Li", "Li", "Li", "Ta", "Ta", "Ta", "Ta", "O", "O", "O", "O", "O", "O", "O", "O", "O", "O", "O", "O", "Li", "Li", "Li", "Li", "Ta", "Ta", "Ta", "Ta", "O", "O", "O", "O", "O", "O", "Cu", "Cu", "Cu", "Cu", "Cu", "Cu", "Cu", "Cu", "Cu", "Cu", "Cu", "Cu", "Cu", "Cu", "Cu", "Cu", "Cu", "Cu", "Cu", "Cu", "Cu", "Cu", "Cu", "Cu", "Cu", "Cu", "Cu", "Cu", "Cu", "Cu", "Cu", "Cu", "Cu", "Cu", "Cu", "Cu", "Cu", "Cu", "Cu", "Cu", "Cu", "Cu", "Cu", "Cu", "Cu", "Cu", "Cu", "Cu", "Cu", "Cu", "Cu", "Cu"], "positions_angstrom": [[-5.466, 0.146, 5.868], [-12.945, 0.146, 5.868], [-0.092, 4.885, 6.548], [-7.571, 4.885, 6.548], [-7.205, 2.365, 6.185], [-14.685, 2.365, 6.185], [-13.7, 3.917, 5.5], [-6.221, 3.917, 5.5], [-3.553, 5.169, 7.16], [-11.033, 5.169, 7.16], [-0.966, 3.341, 7.436], [-8.445, 3.341, 7.436], [-6.665, 0.72, 7.097], [-14.144, 0.72, 7.097], [-2.742, 3.482, 7.128], [-10.221, 3.482, 7.128], [-5.316, 4.712, 8.332], [-12.796, 4.712, 8.332], [-0.912, 1.531, 8.319], [-8.391, 1.531, 8.319], [-0.644, 4.174, 9.078], [-8.123, 4.174, 9.078], [-5.748, 1.802, 8.541], [-13.227, 1.802, 8.541], [-3.409, 0.478, 9.152], [-10.888, 0.478, 9.152], [-4.297, 3.025, 8.436], [-11.776, 3.025, 8.436], [-14.639, 2.681, 9.97], [-7.16, 2.681, 9.97], [-5.335, 0.293, 9.916], [-12.814, 0.293, 9.916], [-1.669, 0.529, 9.919], [-9.148, 0.529, 9.919], [-7.137, 0.518, 10.551], [-14.617, 0.518, 10.551], [-1.796, 2.178, 10.812], [-9.275, 2.178, 10.812], [-4.455, 4.138, 10.914], [-11.94, 4.143, 10.916], [-4.68, 1.4, 11.491], [-12.165, 1.411, 11.496], [-1.57, 4.925, 11.568], [-9.05, 4.93, 11.57], [-6.896, 3.179, 11.854], [-14.375, 3.205, 11.888], [-14.439, 5.434, 12.359], [-7.021, 5.426, 12.356], [-3.283, 5.352, 12.412], [-10.749, 5.397, 12.488], [-1.364, 3.204, 12.464], [-8.833, 3.206, 12.469], [-5.066, 2.986, 12.421], [-12.53, 2.997, 12.437], [-3.176, 3.243, 13.098], [-10.64, 3.253, 13.115], [-5.415, 4.871, 13.332], [-12.823, 4.898, 13.364], [-0.985, 1.429, 13.347], [-8.424, 1.436, 13.365], [-0.751, 4.119, 14.14], [-8.188, 4.172, 14.09], [-5.447, 2.227, 14.209], [-12.916, 2.227, 14.203], [-3.467, 0.365, 14.315], [-10.906, 0.469, 14.469], [-3.525, 2.987, 15.068], [-10.959, 2.897, 15.075], [-14.581, 2.838, 15.138], [-7.221, 2.83, 15.186], [-5.369, 0.309, 14.861], [-12.858, 0.314, 14.943], [-1.605, 0.534, 14.873], [-9.028, 0.559, 14.923], [-7.123, 0.63, 15.662], [-14.675, 0.662, 15.564], [-2.126, 1.994, 15.931], [-9.301, 2.168, 15.856], [-4.491, 4.343, 16.064], [-11.961, 4.305, 16.055], [-15.208, 6.216, 17.757], [-17.426, 7.474, 17.737], [-9.554, 5.813, 17.806], [-11.757, 7.071, 17.847], [-13.907, 8.329, 17.926], [-16.517, 4.158, 17.752], [-3.796, 5.383, 17.717], [-6.051, 6.664, 17.7], [-8.26, 7.962, 17.722], [-10.915, 3.752, 17.756], [-13.07, 4.968, 17.8], [-4.729, 8.732, 17.68], [-7.422, 4.581, 17.781], [-14.848, 4.587, 19.582], [-17.053, 5.808, 19.534], [-9.119, 4.14, 19.554], [-11.291, 5.403, 19.591], [-13.496, 6.627, 19.588], [-15.711, 7.894, 19.578], [-3.406, 3.709, 19.543], [-5.592, 4.987, 19.544], [-7.779, 6.264, 19.56], [-9.969, 7.519, 19.562], [-12.149, 8.756, 19.612], [-4.26, 7.073, 19.48], [-6.435, 8.321, 19.512], [-15.262, 6.239, 21.392], [-17.452, 7.493, 21.392], [-9.546, 5.821, 21.392], [-11.736, 7.075, 21.392], [-13.926, 8.33, 21.392], [-16.598, 4.149, 21.392], [-3.829, 5.403, 21.392], [-6.02, 6.657, 21.392], [-8.21, 7.912, 21.392], [-10.881, 3.731, 21.392], [-13.072, 4.985, 21.392], [-4.684, 8.748, 21.392], [-7.355, 4.567, 21.392], [-14.835, 4.567, 23.172], [-17.025, 5.821, 23.172], [-9.118, 4.149, 23.172], [-11.309, 5.403, 23.172], [-13.499, 6.657, 23.172], [-15.689, 7.912, 23.172], [-3.402, 3.731, 23.172], [-5.592, 4.985, 23.172], [-7.783, 6.239, 23.172], [-9.973, 7.493, 23.172], [-12.163, 8.748, 23.172], [-4.256, 7.075, 23.172], [-6.447, 8.33, 23.172]]}, "structure_relaxed_by_DFT": {"cell_angstrom": [[0.481, 5.435, 0.0], [-14.959, 0.0, 0.0], [0.0, 0.0, 28.672]], "elements": ["O", "O", "O", "O", "O", "O", "Li", "Li", "Li", "Li", "Ta", "Ta", "Ta", "Ta", "O", "O", "O", "O", "O", "O", "O", "O", "O", "O", "O", "O", "Li", "Li", "Li", "Li", "Ta", "Ta", "Ta", "Ta", "O", "O", "O", "O", "O", "O", "O", "O", "O", "O", "O", "O", "Li", "Li", "Li", "Li", "Ta", "Ta", "Ta", "Ta", "O", "O", "O", "O", "O", "O", "O", "O", "O", "O", "O", "O", "Li", "Li", "Li", "Li", "Ta", "Ta", "Ta", "Ta", "O", "O", "O", "O", "O", "O", "Cu", "Cu", "Cu", "Cu", "Cu", "Cu", "Cu", "Cu", "Cu", "Cu", "Cu", "Cu", "Cu", "Cu", "Cu", "Cu", "Cu", "Cu", "Cu", "Cu", "Cu", "Cu", "Cu", "Cu", "Cu", "Cu", "Cu", "Cu", "Cu", "Cu", "Cu", "Cu", "Cu", "Cu", "Cu", "Cu", "Cu", "Cu", "Cu", "Cu", "Cu", "Cu", "Cu", "Cu", "Cu", "Cu", "Cu", "Cu", "Cu", "Cu", "Cu", "Cu"], "positions_angstrom": [[-5.466, 0.146, 5.868], [-12.945, 0.146, 5.868], [-0.092, 4.885, 6.548], [-7.571, 4.885, 6.548], [-7.205, 2.365, 6.185], [-14.685, 2.365, 6.185], [-13.7, 3.917, 5.5], [-6.221, 3.917, 5.5], [-3.553, 5.169, 7.16], [-11.033, 5.169, 7.16], [-0.966, 3.341, 7.436], [-8.445, 3.341, 7.436], [-6.665, 0.72, 7.097], [-14.144, 0.72, 7.097], [-2.742, 3.482, 7.128], [-10.221, 3.482, 7.128], [-5.316, 4.712, 8.332], [-12.796, 4.712, 8.332], [-0.912, 1.531, 8.319], [-8.391, 1.531, 8.319], [-0.644, 4.174, 9.078], [-8.123, 4.174, 9.078], [-5.748, 1.802, 8.541], [-13.227, 1.802, 8.541], [-3.409, 0.478, 9.152], [-10.888, 0.478, 9.152], [-4.297, 3.025, 8.436], [-11.776, 3.025, 8.436], [-14.639, 2.681, 9.97], [-7.16, 2.681, 9.97], [-5.335, 0.293, 9.916], [-12.814, 0.293, 9.916], [-1.669, 0.529, 9.919], [-9.148, 0.529, 9.919], [-7.137, 0.518, 10.551], [-14.617, 0.518, 10.551], [-1.796, 2.178, 10.812], [-9.275, 2.178, 10.812], [-4.439, 4.118, 10.84], [-11.922, 4.128, 10.848], [-4.67, 1.403, 11.461], [-12.16, 1.42, 11.461], [-1.569, 4.937, 11.535], [-9.045, 4.936, 11.531], [-6.891, 3.199, 11.802], [-14.373, 3.224, 11.829], [-14.492, 5.454, 12.412], [-7.091, 5.44, 12.407], [-3.261, 5.365, 12.425], [-10.726, 5.405, 12.492], [-1.354, 3.194, 12.484], [-8.825, 3.171, 12.494], [-5.08, 3.006, 12.382], [-12.547, 3.02, 12.405], [-3.184, 3.29, 13.054], [-10.648, 3.283, 13.075], [-5.38, 4.896, 13.271], [-12.804, 4.912, 13.324], [-0.966, 1.482, 13.378], [-8.404, 1.491, 13.389], [-0.724, 4.206, 14.047], [-8.165, 4.27, 14.004], [-5.442, 2.238, 14.132], [-12.923, 2.215, 14.12], [-3.463, 0.404, 14.343], [-10.916, 0.483, 14.482], [-3.599, 2.971, 14.967], [-11.038, 2.83, 14.98], [-14.63, 2.831, 15.006], [-7.305, 2.836, 15.082], [-5.385, 0.312, 14.841], [-12.867, 0.302, 14.952], [-1.644, 0.584, 14.967], [-9.075, 0.573, 15.042], [-7.107, 0.704, 15.618], [-14.668, 0.718, 15.542], [-2.082, 2.199, 15.793], [-9.285, 2.311, 15.694], [-4.57, 4.286, 15.968], [-12.038, 4.212, 15.961], [-15.219, 6.102, 17.648], [-17.418, 7.367, 17.582], [-9.573, 5.715, 17.67], [-11.753, 6.968, 17.706], [-13.912, 8.225, 17.793], [-16.529, 4.097, 17.552], [-3.799, 5.325, 17.582], [-6.049, 6.594, 17.595], [-8.278, 7.852, 17.596], [-10.916, 3.653, 17.623], [-13.082, 4.87, 17.686], [-4.738, 8.645, 17.56], [-7.471, 4.511, 17.632], [-14.852, 4.479, 19.45], [-17.055, 5.72, 19.397], [-9.144, 4.045, 19.431], [-11.305, 5.31, 19.457], [-13.511, 6.542, 19.456], [-15.722, 7.821, 19.422], [-3.408, 3.629, 19.385], [-5.61, 4.896, 19.394], [-7.793, 6.178, 19.424], [-9.986, 7.421, 19.427], [-12.154, 8.662, 19.471], [-4.269, 6.992, 19.348], [-6.46, 8.254, 19.372], [-15.276, 6.152, 21.236], [-17.466, 7.406, 21.236], [-9.56, 5.734, 21.236], [-11.75, 6.988, 21.236], [-13.94, 8.243, 21.236], [-16.612, 4.062, 21.236], [-3.843, 5.316, 21.236], [-6.034, 6.57, 21.236], [-8.224, 7.825, 21.236], [-10.896, 3.644, 21.236], [-13.086, 4.898, 21.236], [-4.698, 8.661, 21.236], [-7.37, 4.48, 21.236], [-14.849, 4.48, 23.017], [-17.039, 5.734, 23.017], [-9.132, 4.062, 23.017], [-11.323, 5.316, 23.017], [-13.513, 6.57, 23.017], [-15.703, 7.825, 23.017], [-3.416, 3.644, 23.017], [-5.606, 4.898, 23.017], [-7.797, 6.152, 23.017], [-9.987, 7.406, 23.017], [-12.177, 8.661, 23.017], [-4.271, 6.988, 23.017], [-6.461, 8.243, 23.017]]}, "notes_on_the_results": {"warnings": ["The film lies on a reconstruction that, when bare, is 0.21 J/m² above the other. The work to part assumes that the face has time to rebuild as it's bared, and would be 1.05 J/m² if it hadn't. A film that is laid cold may stay on the lower reconstruction, where it takes 0.62 J/m² to part.", "The face's reconstructions come from short searches, so the film or the bare face may prefer yet another."], "why_null": "work_to_part_by_PET_MAD_J_per_m2 and given_back_as_sides_relax_J_per_m2 weren't calculated for the slabs that give the work to part."}, "run_times": ["search of a film's placings with PET-MAD (132 atoms): 273 s on 16 vCPUs (AMD EPYC).", "r²SCAN+rVV10 relaxation of a slab, 5 runs (52 to 132 atoms): 49 to 1,478 s each on 16 vCPUs (AMD EPYC, Intel Xeon).", "r²SCAN+rVV10 single point of a bare slab, 2 runs (80 atoms): 78 to 99 s each on 16 vCPUs (Intel Xeon).", "r²SCAN+rVV10 single point of a bare film in the DFT code, 2 runs (52 atoms): 59 to 91 s each on 16 vCPUs (Intel Xeon).", "r²SCAN+rVV10 single point of a joined cell, 2 runs (132 atoms): 224 to 289 s each on 16 vCPUs (Intel Xeon).", "r²SCAN+rVV10 single point of a crystal (10 atoms): 14 s on 16 vCPUs (Intel Xeon).", "HSE06 single point of a crystal (10 atoms): 11 s on 16 vCPUs (AMD EPYC).", "search of a film's placings with PET-MAD (132 atoms): 241 s on 16 vCPUs (AMD EPYC).", "r²SCAN+rVV10 relaxation of a joined cell (132 atoms): 1,031 s on 16 vCPUs (Intel Xeon).", "r²SCAN+rVV10 relaxation of a bare slab, 2 runs (80 atoms): 182 to 536 s each on 16 vCPUs (AMD EPYC, Intel Xeon).", "r²SCAN+rVV10 relaxation of a bare film in the DFT code, 2 runs (52 atoms): 72 to 174 s each on 16 vCPUs (AMD EPYC, Intel Xeon)."]}